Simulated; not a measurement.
{"subject": "Diffusion of one Zn adatom at a B step (with a triangular microfacet) of Ag(111)", "series": ["Adatoms at a B step (with a triangular microfacet) of Ag(111), in which the adatom changes", "Zn adatoms at a B step (with a triangular microfacet) of metals' close-packed faces, in which the substrate's metal changes"], "substrate": "The cell has Ag₉₆ and one adatom, in 11.53 × 13.52 Å at 90°, and is 25.5 Å high. It was cut from the fcc crystal (a = 4.077 Å in r²SCAN+rVV10), with close-packed rows along x, and its lowest 48 atoms are held. The slab is the vicinal (3 3 2) face, whose straight steps have no kinks and lie only five or six rows apart. The clean slab was relaxed in each semilocal method, also from one random shake, which found nothing lower by over 0.02 eV. No other reconstruction was tried, whatever the real face does.", "method": {"r²SCAN+rVV10": "Plane-wave PAW in the DFT code, with a cutoff of 450 eV (the middle of a smooth one), 3 × 3 k-points centred on Γ, Gaussian smearing of 0.15 eV extrapolated to zero, and a dipole correction. Sites and saddles were run without spin, unless a test of each found a lower magnetic state. Each site and saddle is converged to 0.03 eV/Å on DFT's own forces, and each saddle's DFT curvature along its path is negative or nearly zero, unless a doubt says otherwise. Forces had an SCF tolerance of 1e-6 eV an atom, which is looser than the default. Each energy had the default, and the program's search for lower electronic states.", "PBEsol": "Converged in the same way at its own lattice constant (-0.6%), with a cutoff of 420 eV. Its points began at r²SCAN+rVV10's, and it had no search of its own for other sites or paths.", "RPBE": "Converged in the same way at its own lattice constant (+3.3%), with a cutoff of 420 eV. r²SCAN+rVV10's points didn't give its barriers, so it had a search of its own, from those paths.", "search": "The learned potential PET-MAD-S v1.6.0, corrected to this case's 30 r²SCAN+rVV10 points, proposed the structures. From 18 unlike places it found 9 sites and traced 6 paths between sites, and 3 exchanges with one surface atom, of which DFT followed the lowest if it came within about 0.6 eV of the hops. Every energy here is DFT's, but which sites a saddle joins, and the stability of each point in other directions, rest on that corrected potential.", "left_out": "The energies have no zero-point or thermal part, and no spin–orbit coupling. The cell is neutral, and the surface has no defects but those named."}, "known_errors": ["Against 5 measured barriers along steps, r²SCAN+rVV10's median error is 35% (0.27 eV), and against 10 measured Ehrlich–Schwoebel barriers it is 0.15 eV (120% of their mean size), with 0.68 eV the worst. PBEsol's are 39% and 136%, and RPBE's 30% and 98%. Always guessing the median measured value would err by 18% and 0.05 eV (44%), so both miss our marks. It was noticed afterwards that one measured descent probably counts from a trap at the step's brink. Counted so, r²SCAN+rVV10's median error falls to 0.10 eV (85%), which still misses. Real steps have kinks, at which descent can be easier. On flat faces, mostly of metals, r²SCAN+rVV10's barriers have a median error of 26% against 87 measurements, which misses our mark of 20%.", "Against 26 measured adsorption energies of metal atoms, nearly all on metals, r²SCAN+rVV10's median error is 26% (0.53 eV; always guessing the measured median gives 15%), and it binds too strongly in 21. That misses our mark of 10%.", "A harder search from other starts, begun on another potential, was made for 7 random cases of this sort (1 slower one had not ended, and may do worse). It changed none of 27 barriers by over 0.03 eV, and 1 more had a value in only one of the searches. Rearranged structures are only met by chance, and it met one over 0.1 eV below the usual search's lowest in none of those cases.", "In 4 random cases at steps, one more layer with a finer k-mesh and more vacuum changed barriers by a mean of 0.02 eV (4% of their mean size) and at most 0.05 eV, and adsorption energies by a mean of 0.01 eV (1% or less of their mean size) and at most 0.01 eV. It changed one case's Ehrlich–Schwoebel barriers by more, from +0.09 to -0.06 eV by a hop, and from -0.07 to -0.16 by exchange. Wider terraces weren't tried. "], "meanings": "An adsorption energy is from the clean slab and the free atom, and is negative where the atom binds. The terrace's hop runs along the step, between the first and second rows behind the edge's own. A barrier for descending counts from the lowest site at the brink, or from the terrace's if the brink has none. An Ehrlich–Schwoebel barrier is the descent's saddle less that of the terrace's hop. In an exchange the adatom takes the place of an atom of the edge, and pushes it out to the step's foot. Exchange on the terrace and along the foot isn't covered, though on some (100) faces it is the terrace's easier move.", "doubts": ["Some of these results are doubtful; see the notes after them."], "energies_eV": {"barrier for hopping on the terrace": {"r²SCAN+rVV10": 0.068, "PBEsol": 0.07, "RPBE": 0.049}, "barrier for hopping along the step's foot": {"r²SCAN+rVV10": 0.246, "PBEsol": 0.259, "RPBE": 0.166}, "barrier for descending by a hop": {"r²SCAN+rVV10": 0.191, "PBEsol": 0.193, "RPBE": 0.069}, "Ehrlich–Schwoebel barrier, by a hop": {"r²SCAN+rVV10": 0.139, "PBEsol": 0.126, "RPBE": 0.007}, "barrier for descending by exchange": {"r²SCAN+rVV10": 0.095, "PBEsol": 0.136, "RPBE": 0.107}, "Ehrlich–Schwoebel barrier, by exchange": {"r²SCAN+rVV10": 0.043, "PBEsol": 0.068, "RPBE": 0.046}, "energy at the step's foot, from the terrace": {"PBEsol": -0.508, "RPBE": -0.291}, "adsorption energy at the step's foot": {"r²SCAN+rVV10": -1.719, "PBEsol": -1.687, "RPBE": -0.771}}, "agreement_between_methods": ["The barrier for hopping along the step's foot spans 0.093 eV among these 3 methods, or 42% of their mean size.", "The adsorption energy at the step's foot spans 0.948 eV among these 3 methods, or 68% of their mean size.", "Of descent by a hop and descent by exchange, descent by a hop is lower in RPBE, while descent by exchange is lower in r²SCAN+rVV10 and PBEsol.", "They agree on the sign of each energy that more than one of them gives."], "rates_per_second": {"about": "At 25, 100, 250 and 400 °C, for crossing one copy of that saddle from the site that its barrier counts from, by transition-state theory with no tunnelling or recrossing. Every method takes r²SCAN+rVV10's prefactors, which treat the adatom alone, on a held slab, as a quantum harmonic oscillator. The prefactors haven't been checked against measurements, and an error of 0.1 eV in a barrier changes a rate 49-fold at 25 °C and 5.6-fold at 400 °C.", "hopping on the terrace": {"prefactor": "1.6e12, 1.6e12, 1.6e12, 1.6e12 (from vibrations of 2.1, 2.2 and 4.0 THz at the site, and 2.9 and 4.1 THz across the saddle)", "note": "The barrier is under 3 kT from 25 °C in r²SCAN+rVV10, PBEsol and RPBE. The motion is then no longer by separate hops, and the rate is only a scale.", "r²SCAN+rVV10": "1.2e11, 2.0e11, 3.6e11, 5.0e11", "PBEsol": "1.1e11, 1.8e11, 3.4e11, 4.9e11", "RPBE": "2.4e11, 3.5e11, 5.5e11, 7.0e11", "fastest_over_slowest": "2.3, 1.9, 1.6, 1.4"}, "hopping along the step's foot": {"prefactor": "1.9e12, 1.9e12, 1.9e12, 1.9e12 (from vibrations of 2.2, 3.5 and 3.9 THz at the site, and 3.3 and 4.9 THz across the saddle)", "note": "The barrier is under 3 kT from 400 °C in RPBE. The motion is then no longer by separate hops, and the rate is only a scale.", "r²SCAN+rVV10": "1.3e8, 8.9e8, 8.0e9, 2.7e10", "PBEsol": "7.8e7, 5.9e8, 6.0e9, 2.1e10", "RPBE": "2.9e9, 1.1e10, 4.7e10, 1.1e11", "fastest_over_slowest": "37, 18, 7.9, 5"}, "descending by a hop": {"prefactor": "2.1e12, 2.1e12, 2.1e12, 2.1e12 (from vibrations of 2.1, 2.2 and 4.0 THz at the site, and 2.4 and 3.8 THz across the saddle)", "note": "The barrier is under 3 kT from 25 °C in RPBE. The motion is then no longer by separate hops, and the rate is only a scale.", "r²SCAN+rVV10": "1.2e9, 5.4e9, 3.0e10, 7.6e10", "PBEsol": "1.1e9, 5.1e9, 2.8e10, 7.4e10", "RPBE": "1.4e11, 2.4e11, 4.4e11, 6.2e11", "fastest_over_slowest": "1.2e2, 47, 16, 8.5"}, "descending by exchange": {"prefactor": "1.6e12, 1.6e12, 1.6e12, 1.6e12 (assumed to be that for hopping on the terrace, so these rates may be tenfold off or more)", "note": "The barrier is under 3 kT from 100 °C in r²SCAN+rVV10, and from 250 °C in RPBE, and from 400 °C in PBEsol. The motion is then no longer by separate hops, and the rate is only a scale.", "r²SCAN+rVV10": "4.0e10, 8.5e10, 2.0e11, 3.2e11", "PBEsol": "8.2e9, 2.4e10, 7.9e10, 1.6e11", "RPBE": "2.5e10, 5.8e10, 1.5e11, 2.6e11", "fastest_over_slowest": "4.9, 3.6, 2.5, 2"}}, "sites_and_saddles_in_r²SCAN+rVV10": {"terrace site": {"nearest_neighbours_A": "1 Ag at 2.58, 2 Ag at 2.59", "distance_beyond_the_edge's_row_A": -4.11, "height_over_the_edge's_row_A": 2.03, "most_displaced_atom_of_the_slab": "Ag, by 0.05 Å", "adatom's_Bader_charge_e": 0.2, "adatom's_Hirshfeld_moment_muB": 0.0, "change_in_the_work_function_eV": -0.13, "atoms_around_the_adatom_A": "Zn 0.00 0.00 0.00; Ag 1.48 -0.48 -2.06; Ag -1.49 -0.47 -2.06; Ag -0.01 2.02 -1.62; Ag 0.00 -2.90 -2.46; Ag 2.88 1.97 -1.61; Ag -2.89 1.97 -1.61"}, "saddle on the terrace": {"energy_over_the_terrace_site_eV": 0.068, "nearest_neighbours_A": "1 Ag at 2.52, 1 Ag at 2.53", "distance_beyond_the_edge's_row_A": -3.67, "height_over_the_edge's_row_A": 2.05, "most_displaced_atom_of_the_slab": "Ag, by 0.11 Å", "adatom's_Bader_charge_e": 0.19, "adatom's_Hirshfeld_moment_muB": 0.0, "change_in_the_work_function_eV": -0.13, "adatom's_rough_share_of_the_motion_along_the_path": 0.96, "atoms_around_the_adatom_A": "Zn 0.00 0.00 0.00; Ag -0.76 -0.94 -2.22; Ag 0.78 1.64 -1.76; Ag -2.12 1.52 -1.66; Ag 2.13 -0.87 -2.08; Ag 0.72 -3.34 -2.57; Ag -0.71 4.00 -1.37; Ag -3.62 -0.89 -2.15; Ag 3.62 1.56 -1.71"}, "site at the brink": {"energy_over_the_terrace_site_eV": 0.017, "nearest_neighbours_A": "1 Ag at 2.58, 2 Ag at 2.59", "distance_beyond_the_edge's_row_A": -1.57, "height_over_the_edge's_row_A": 2.0, "most_displaced_atom_of_the_slab": "Ag, by 0.06 Å", "adatom's_Bader_charge_e": 0.19, "adatom's_Hirshfeld_moment_muB": 0.0, "change_in_the_work_function_eV": -0.12, "atoms_around_the_adatom_A": "Zn 0.00 0.00 0.00; Ag 1.47 -0.55 -2.05; Ag -1.49 -0.55 -2.05; Ag -0.01 1.95 -1.70; Ag 2.87 1.88 -1.68; Ag -2.88 1.88 -1.68; Ag -0.01 -2.97 -2.46"}, "saddle of the descent by a hop": {"energy_over_the_terrace_site_eV": 0.207, "nearest_neighbours_A": "2 Ag at 2.56", "distance_beyond_the_edge's_row_A": 0.99, "height_over_the_edge's_row_A": 1.84, "most_displaced_atom_of_the_slab": "Ag, by 0.04 Å", "adatom's_Bader_charge_e": 0.18, "adatom's_Hirshfeld_moment_muB": 0.0, "change_in_the_work_function_eV": -0.16, "adatom's_rough_share_of_the_motion_along_the_path": 1.0, "atoms_around_the_adatom_A": "Zn 0.00 0.00 0.00; Ag -1.48 -0.66 -1.98; Ag 1.49 -0.65 -1.98; Ag 0.01 -3.09 -2.34; Ag 0.01 0.71 -4.01; Ag -4.32 -0.66 -1.98; Ag 4.34 -0.66 -1.98; Ag -2.88 -3.09 -2.33; Ag 2.89 -3.09 -2.33"}, "saddle of the descent by exchange": {"energy_over_the_terrace_site_eV": 0.111, "nearest_neighbours_A": "1 Ag at 2.50, 1 Ag at 2.56, 1 Ag at 2.58", "distance_beyond_the_edge's_row_A": -1.08, "height_over_the_edge's_row_A": 1.66, "most_displaced_atom_of_the_slab": "Ag, by 0.73 Å", "adatom's_Bader_charge_e": 0.2, "adatom's_Hirshfeld_moment_muB": 0.0, "change_in_the_work_function_eV": -0.06, "adatom's_rough_share_of_the_motion_along_the_path": 0.32, "atoms_around_the_adatom_A": "Zn 0.00 0.00 0.00; Ag -0.05 2.08 -1.39; Ag 1.43 -1.14 -1.79; Ag -1.49 -1.12 -1.78; Ag 2.74 1.34 -1.42; Ag -2.83 1.35 -1.43; Ag -0.03 0.27 -3.91; Ag -0.04 -3.53 -2.22"}, "site at the step's foot": {"nearest_neighbours_A": "1 Ag at 2.58, 4 Ag at 2.69", "distance_beyond_the_edge's_row_A": 2.34, "height_over_the_edge's_row_A": -0.21, "most_displaced_atom_of_the_slab": "Ag, by 0.18 Å", "adatom's_Bader_charge_e": 0.21, "adatom's_Hirshfeld_moment_muB": 0.0, "change_in_the_work_function_eV": 0.01, "atoms_around_the_adatom_A": "Zn 0.00 0.00 0.00; Ag 0.00 -1.04 -2.36; Ag 1.44 1.46 -1.75; Ag -1.44 1.46 -1.75; Ag -1.43 -2.28 -0.16; Ag 1.43 -2.28 -0.16; Ag 2.89 -0.96 -2.22; Ag -2.89 -0.96 -2.22; Ag 0.00 3.90 -1.38"}, "saddle along the step's foot": {"energy_over_the_terrace_site_eV": -0.249, "nearest_neighbours_A": "1 Ag at 2.49, 1 Ag at 2.50, 2 Ag at 2.80", "distance_beyond_the_edge's_row_A": 2.3, "height_over_the_edge's_row_A": -0.18, "most_displaced_atom_of_the_slab": "Ag, by 0.22 Å", "adatom's_Bader_charge_e": 0.23, "adatom's_Hirshfeld_moment_muB": 0.0, "change_in_the_work_function_eV": 0.0, "adatom's_rough_share_of_the_motion_along_the_path": 0.93, "atoms_around_the_adatom_A": "Zn 0.00 0.00 0.00; Ag 0.00 -2.49 -0.12; Ag 0.00 1.61 -1.91; Ag 1.44 -0.94 -2.21; Ag -1.44 -0.94 -2.21; Ag 2.86 -2.31 -0.19; Ag -2.86 -2.31 -0.19; Ag 2.88 1.50 -1.82; Ag -2.88 1.50 -1.82"}}, "clean_surface": {"work_function_eV": {"r²SCAN+rVV10": 4.37, "PBEsol": 4.46, "RPBE": 4.12}}, "free_atom": {"moment_muB": {"r²SCAN+rVV10": 0.0, "PBEsol": 0.0, "RPBE": 0.0}}, "notes_on_the_results": {"doubts": ["The separate search in RPBE gave a lower barrier for descending by a hop. Its saddle isn't quite r²SCAN+rVV10's, so the difference may be a missed path's, and not the functional's."]}, "run_times": ["r²SCAN+rVV10 relaxation of a bulk metal in the DFT code (1 atoms): 8 s on 8 vCPUs (AMD EPYC).", "r²SCAN+rVV10 relaxation of a clean slab (96 atoms): 615 s on 16 vCPUs (AMD EPYC).", "search for sites and paths on the learned potential PET-MAD-S v1.6.0 (97 atoms): 603 s on 8 vCPUs (AMD EPYC).", "r²SCAN+rVV10 single points that steer the search in the DFT code, 4 runs (97 atoms): 20 to 31 s each on one H100.", "search for sites and paths on the learned potential PET-MAD-S v1.6.0, corrected to the DFT points so far, 6 runs (97 atoms): 241 to 569 s each on 8 vCPUs (AMD EPYC, Intel Xeon).", "r²SCAN+rVV10 points that settle a minimum, and its search for lower states, in the DFT code, 5 runs (97 atoms): 41 to 66 s each on one H100.", "r²SCAN+rVV10 points that settle a saddle, and its search for lower states, in the DFT code, 5 runs (97 atoms): 51 to 54 s each on one H100.", "r²SCAN+rVV10 single point of a clean slab, with the search for lower states, in the DFT code (96 atoms): 610 s on 16 vCPUs (AMD EPYC).", "r²SCAN+rVV10 states of a free atom in the DFT code (1 atoms): 23 s on 8 vCPUs (AMD EPYC).", "r²SCAN+rVV10 single points for the adatom's vibrations in the DFT code, 6 runs (97 atoms): 27 to 52 s each on one H100.", "PBEsol relaxation of a bulk metal in the DFT code (1 atoms): 8 s on 8 vCPUs (AMD EPYC).", "PBEsol relaxation of a clean slab, 2 runs (96 atoms): 49 to 337 s each on 16 vCPUs (AMD EPYC).", "PBEsol single point of a clean slab, with the search for lower states, in the DFT code (96 atoms): 371 s on 16 vCPUs (AMD EPYC).", "PBEsol states of a free atom in the DFT code (1 atoms): 11 s on 8 vCPUs (AMD EPYC).", "PBEsol points that settle a minimum, and its search for lower states, in the DFT code, 3 runs (97 atoms): 26 to 51 s each on one H100.", "PBEsol points that settle a saddle, and its search for lower states, in the DFT code, 5 runs (97 atoms): 33 to 48 s each on one H100.", "RPBE relaxation of a bulk metal in the DFT code (1 atoms): 8 s on 8 vCPUs (AMD EPYC).", "RPBE relaxation of a clean slab, 2 runs (96 atoms): 40 to 499 s each on 16 vCPUs (AMD EPYC).", "RPBE single point of a clean slab, with the search for lower states, in the DFT code (96 atoms): 484 s on 16 vCPUs (AMD EPYC).", "RPBE states of a free atom in the DFT code (1 atoms): 7 s on 8 vCPUs (AMD EPYC).", "RPBE points that settle a minimum, and its search for lower states, in the DFT code, 5 runs (97 atoms): 30 to 67 s each on one H100.", "RPBE points that settle a saddle, and its search for lower states, in the DFT code, 5 runs (97 atoms): 34 to 46 s each on one H100.", "RPBE single points that steer the search in the DFT code, 4 runs (97 atoms): 9 to 27 s each on one H100."]}